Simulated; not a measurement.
{"formula": "Bi2O2(SO3)", "space_group": "P1", "property": "refractive index and optical absorption", "method": {"name": "r²SCAN by independent particles, moved to HSE06's gap, without excitons, local fields, phonons or spin–orbit coupling", "program": "dft", "known_error": "In our tests on 54 crystals with direct gaps over 1.2 eV, it missed the refractive index measured below the gap by 3% on average, while Abbe numbers were about a quarter too high, and absorption near the edge was often only half the measured."}, "notes": ["Local fields, which are strong in a molecule or a molecular ion, would lower the index most along its bonds, and can halve the birefringence. If p, d or f levels of Bi form a band edge, spin–orbit coupling mixes them, which can shrink the spread between polarisations.", "The onsets share the error of HSE06's gap. In our tests on 56 compounds of Tl, Pb or Bi, HSE06 without spin–orbit coupling missed the measured gap by 0.5 eV on average, and was usually too wide.", "Coordinates of k are in the reciprocal axes of the conventional cell.", "The remaining notes are on the crystal's structure and ground state.", "With spin–orbit coupling a gap in r²SCAN is usually too narrow, so it needn't be nearer the real one than the gap without."], "caution": "Some of these results are doubtful; see the notes after them.", "structure": {"cell": {"a": 4.154, "b": 4.244, "c": 6.966, "alpha": 105.49, "beta": 99.94, "gamma": 91.96}, "sites": [["Bi", "1a", 0, 0, 0], ["Bi", "1a", 0.4468, 0.3031, 0.6461], ["S", "1a", 0.7728, 0.5713, 0.3531], ["O", "1a", 0.1379, 0.5208, 0.3791], ["O", "1a", 0.5254, 0.8237, 0.8094], ["O", "1a", 0.644, 0.3762, 0.128], ["O", "1a", 0.7464, 0.9236, 0.355], ["O", "1a", 1.0029, 0.3303, 0.8113]], "relaxed_in": "r²SCAN", "starting_structure": "a calculated one from the Alexandria database"}, "values": {"refractive_index_at_long_wavelengths": 2.22, "electronic_permittivity": 4.93, "refractive_index_at_589_nm": 2.3, "refractive_index_at_589_nm_by_polarisation": {"at 46° from c": 2.21, "at 34° from b": 2.31, "at 45° from a": 2.36}, "birefringence_at_long_wavelengths": 0.115, "birefringence_at_589_nm": 0.15, "abbe_number": 21, "onset_of_direct_absorption_at_1_per_μm_eV": 3.82, "onset_above_band_gap_eV": 0.61, "onset_of_direct_absorption_at_10_per_μm_eV": 4.36, "direct_absorption_at_589_nm_per_μm": 0, "efficiency_of_an_ideal_solar_cell_0.5_μm_thick_by_direct_absorption_percent": 0.2}, "ground_state": {"method": "r²SCAN", "program": "dft", "energy_above_hull_meV_per_atom": 102, "magnetic_order": "none"}, "notes_on_the_results": {"notes": ["Every transition is moved up by 0.69 eV, which makes the least direct gap 3.82 eV, as in HSE06. The band gap in HSE06 is 3.22 eV, and without phonons nothing is absorbed between the two.", "The transition across r²SCAN's least direct gap, at the zone-boundary point k = (0.5, 0.5, −0.5), is allowed: its Kane energy 2|p|²/m is 1.94 eV, as a mean over polarisations.", "Some polarisation reaches 1 per μm at 3.82 eV, and at 4.39 eV all of them do, a spread of 0.57 eV. The first polarisation lies at 28° from c and the last at 39° from a, 86° apart.", "Up to 11 eV, the mean ε₂, smoothed, has a peak of 7.5 at 6.0 eV.", "Spin–orbit coupling, which is left out, narrows the least direct gap by 0.52 eV, and may move the onsets by as much. A solar cell's efficiency could be far from this one.", "The remaining notes are on the crystal's structure and ground state.", "Without spin–orbit coupling, a wide gap in r²SCAN of an oxide of Bi is typically within about 10% of the measured edge of absorption."]}, "run_times": {"this_property": ["HSE06 single point with band energies (8 atoms, 96 k-points, bands at 3 k-points): 16 s on 16 vCPUs (AMD EPYC).", "r²SCAN single point with independent-particle optics, 2 runs (8 atoms, 168 k-points): 26 s (1 k-point for the optics, 14 empty bands) and 3.8 min (26 empty bands) on 4 vCPUs (AMD EPYC).", "Together these used 21 vCPU-minutes."]}}